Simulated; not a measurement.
{"formula": "LiGaS2", "space_group": "Pna2_1", "property": "relaxed structure and ground state", "method": {"name": "r²SCAN", "program": "ABINIT 10.8.3", "in_general": "The crystal is relaxed with density functional theory in ABINIT, a plane-wave PAW code, using r²SCAN, a meta-GGA functional, with spin. DFT starts from a learned potential's guess (PET-MAD or PET-OMat) where that lies near the starting structure, and from the starting structure too where the guess goes far. A few collinear magnetic orders are tried wherever a moment survives, and the relaxation keeps the starting symmetry unless such an order lowers it. All this is at 0 K, for perfectly ordered crystals, without zero-point energy, spin–orbit coupling, a Hubbard U or long-range dispersion forces. ABINIT's PAW files are the JTH set, which was made with PBE."}, "structure": {"cell": {"a": 6.533, "b": 7.868, "c": 6.247}, "sites": [["Li", "4a", 0.0855, 0.1224, 0], ["Ga", "4a", 0.0734, 0.6259, 0.0036], ["S", "4a", 0.0662, 0.6162, 0.3695], ["S", "4a", 0.0946, 0.1365, 0.3892]], "relaxed_in": "r²SCAN", "starting_structure": "a measured one from the Crystallography Open Database", "before_relaxation": {"space_group": "Pna2_1", "cell": {"a": 6.513, "b": 7.863, "c": 6.218}, "sites": [["Li", "4a", 0.083, 0.123, 0], ["Ga", "4a", 0.0735, 0.626, 0.0068], ["S", "4a", 0.0662, 0.6164, 0.3734], ["S", "4a", 0.0944, 0.1367, 0.392]]}}, "values": {"volume_Å3_per_atom": 20.07, "density_g_per_cm3": 2.91, "formation_energy_eV_per_atom": -1.199, "band_gap_eV": 3.65, "least_direct_gap_eV": 3.65, "magnetic_order": "none"}, "measured": ["Measured at an unlisted temperature: a = 6.513 Å, b = 7.863 Å and c = 6.218 Å (Isaenko et al., Crystal Research and Technology 38, 379, 2003; COD 1531588). The relaxed volume is 0.8% larger. In the measured cell, the relaxed fractional coordinates put every atom within 0.03 Å of its measured place."], "notes_on_the_results": {"notes": ["Relaxed LiGaS₂: space group Pna2_1, 16 atoms in the primitive cell, 20.07 Å³ per atom, 2.91 g/cm³", "Neighbours: Li has 4 S (2 at 2.42, 1 at 2.43 and 1 at 2.45 Å) [LiS₄ tetrahedron, angles 107 to 114°]. Ga has 4 S (1 at 2.27, 1 at 2.28 and 2 at 2.29 Å) [GaS₄ tetrahedron]. S1 has 2 Ga at 2.27 and 2.29 Å and 2 Li at 2.42 Å. S2 has 2 Ga at 2.28 and 2.29 Å and 2 Li at 2.43 and 2.45 Å. The shortest Li–Ga distance is 3.74 Å, Ga–Ga 3.81 Å and Li–Li 3.83 Å.", "Formation energy: −1.199 eV per atom, from bcc Li (space group Im-3m), α-Ga (space group Cmce) and orthorhombic S₈ (space group Fddd).", "Magnetism: no moments survive from a start with parallel spins.", "Band gap (r²SCAN): 3.65 eV, direct, at Γ."]}, "run_times": {"this_calculation": ["ABINIT, r²SCAN single point, 2 runs (16 atoms): 3.6 min (72 k-points) and 7.5 min (3×3×3 k-mesh, spin-polarised, light settings) on 16 vCPUs (AMD EPYC).", "The learned potential PET-OMat, finite-difference Hessian to precondition DFT's relaxation (16 atoms): 9 s on 4 vCPUs (AMD EPYC).", "ABINIT, r²SCAN relaxation (16 atoms, 3×3×3 k-mesh, 3 steps): 9.4 min on 16 vCPUs (AMD EPYC).", "ABINIT, r²SCAN single point with band energies (16 atoms, 36 k-points, bands at 59 k-points): 4.8 min on 16 vCPUs (AMD EPYC).", "Together these used 6.7 vCPU-hours."]}}